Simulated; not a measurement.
{"title": "SiH₂ leaving (*Ge)₂SiH₂, on Si₀.₅Ge₀.₅(100)-(2×1), with one H on each dimer atom (after 1 H₂), at site 4", "sort": "desorption of a product", "process": "chemical etching, by neutral molecules or atoms in a vacuum, with no ions, light or solvent", "equation": "(*Ge)₂SiH₂ → the surface without it + SiH₂(g)", "notation": "A star marks an atom that is bound to the rest of the solid, a dot a dangling bond, and (g) one molecule or atom in the gas.", "surface": "Si₀.₅Ge₀.₅(100)-(2×1), with one H on each dimer atom. The surface had already been through (*Ge)₂(*GeH)SiH + H₂(g) → (*Ge)₂SiH₂ + *GeH₂. Each earlier step gave the lowest such product that a search found, whatever its barrier.", "series": [{"series": "A surface atom desorbs with its end groups (the atom's end groups: H₂; the atom's bonds to the solid: 2; the earlier steps: 1 × H₂; what leaves with it: H₂)", "what_changes": "the surface and its site", "here": "Si₀.₅Ge₀.₅(100)-(2×1), with one H on each dimer atom; site 4; (*Ge)₂SiH₂"}], "method": {"slab": "The slab was cut from the bulk crystal, with 7 atomic layers and an H-capped back. The lowest 2 layers and their H are held. For this record DFT relaxed all but the 32 held atoms of the slab's 82 (Ge₂₈Si₂₈H₂₆), in a periodic cell of 11.07 by 11.07 Å at 90° (1.22 nm²) that is 25 Å high. The cell's sides and the held atoms' places were set beforehand, with our DFT code, another plane-wave PAW code.", "dft": "Plane-wave PAW DFT in VASP 6.6.1, with a cutoff of 500 eV, a 2×2 mesh of k-points shifted from Γ by 0.5 and 0.5 of a step, Gaussian smearing of 0.01 eV and a dipole correction. Each gas is one molecule in a box, at the same cutoff. The PAW datasets are VASP's Ge_GW, Ge_d, H_GW and Si, whose projectors are applied in real space on slabs. Of an element's two, the one with the d shell as valence is for its atoms in the bonds that the search named, those that leave, those bound to N, O or F before the step, and a gas's. Structures were converged on r²SCAN+rVV10's own forces, to 0.03 eV/Å unless a doubt says otherwise, by our optimiser, in which a learned potential only chooses the next point. Each energy is then a single point from a fresh start, with its total moment held at a whole number. Where a closed shell on a slab had orbitals that polarise easily, or a narrow gap, a start with opposed moments was tried too, and a triplet if that won, if the gap was narrow or, in r²SCAN+rVV10, if one atom had filled and empty levels close together. A molecule with a small gap was tried at other total moments. Other methods began from r²SCAN+rVV10's moments, and on a slab kept an open shell's total. The lowest state is given, and that search can miss a lower one. The values in HSE06-D3(BJ), rev-vdW-DF2 and RPBE are such single points on r²SCAN+rVV10's structures, and not those methods' own minima or saddles. RPBE has no dispersion term, so can put a state that dispersion binds, as it does a large adsorbed molecule, far too high. Short launches in RPBE start each run, seed its spins, and print the charges of r²SCAN+rVV10's orbitals, which they then hold still. Their energies and forces, of which VASP can warn, aren't used. HSE06's exact exchange is on VASP's coarser grid (PRECFOCK = Fast), which by an estimate puts about 1% of such cases off by 0.02 to 0.05 eV, or over 10% of a small value.", "search": "Paths were searched with the potential PET-MAD (PET-MAD-S 1.6, learned from r²SCAN without spin), with D3(BJ) added. From 2 choices of reacting atoms it relaxed 95 poses with the bonds half made, tried to climb from 5 of them to saddles, and drove the bonds from 10 other starts, and found 10 paths, repeats included. The choices were of these sorts: directly; with its two neighbours drawn together. 2 of the lowest paths were then tried in DFT. The record gives the lowest, preferring those without side reactions. A lower path, or another reaction altogether, may exist. Beside those counts, a second search from 22 new starts, with another learned potential, offered DFT no further path. The lowest product was also sought by a second search, from new starts.", "clusters": "A value “on a cluster” is the slab's in HSE06-D3(BJ), plus the named method's less HSE06-D3(BJ)'s on H20Ge7Si5, which is cut from each structure around the reacting atoms, with H on its 16 cut bonds. A gas is its own cluster. Those runs are PySCF's, all-electron and scalar-relativistic (X2C), with density fitting and no counterpoise correction. The functionals are in x2c-TZVPPall with added diffuse functions, and the VV10 and rVV10 terms are evaluated on densities that were converged without them. Whatever the cluster leaves out, such as most of a molecule's binding by dispersion, stays the hybrid's. As a test of the cut, the change from r²SCAN+rVV10 to HSE06-D3(BJ) in the reaction energy differs by 0.12 eV between cluster and slab, or 3% of that value. In six steps of deposition, ωB97M-V's values on a cluster lay a mean 0.07 eV (6%) from its values on the whole slab in our DFT code, mostly binding more, and 0.19 eV (25%) for one adsorption.", "zero_point_terms": "They are harmonic, from the vibrations of 13 atoms at and around the reacting bonds, with all the others held. DFT's are from central differences of 0.03 Å, which soften the turning of an X–H, so that a free H₂'s or HF's reads up to about 200i cm⁻¹. "}, "known_errors": ["Against seven measured activation energies of eliminations from silanes, halodisilanes and germanes in the gas, r²SCAN+rVV10 with zero-point terms was off by 0.18 eV on average (8%), and missed our mark on the changes between like reactions (0.28 eV off, or about 100% of their mean size). On those molecules ωB97M-V (7%) and CCSD(T) (5%) met our marks. Taking SiF₂, SiCl₂, GeCl₂ or GeBr₂ out of a whole dimer on a perfect (100) terrace needed about twice the energy that their measured desorption temperatures imply (2.1 eV or 93% more, for an assumed prefactor of 10¹⁴ per second), which missed our mark, so a real face probably loses them by another route. These checks, and any counts of repeated searches, are from calculations in our DFT code, another code. The quickest 26 of 28 steps that were searched afresh in both codes had the same sort of outcome, though in one a search found only a part of the path. Their r²SCAN+rVV10 barriers and other energies differed by a mean 0.018 eV (under 2%), and by at most 0.05 eV but for two reaction energies (0.13 and 0.28 eV), whose searches probably found different products. The other 2 weren't compared.", "In a random 44 steps with a whole barrier, a harder search from another seed moved that by a mean 0.04 eV (3%), and lowered no highest saddle by over 0.05 eV, but in two it found only a barrier 0.3 or 0.5 eV (5 or 48%) higher. Of eight with a partial or stray path, it lowered one by 1.05 eV (75% of those barriers' mean). Of 11 with no barrier, it gave a saddle in one. ", "Energies are electronic ones, extrapolated to no smearing, with no zero-point, thermal or entropy terms and no spin–orbit coupling. They hold for this slab and coverage, and the slab's size wasn't varied for this case.", "A surface that earlier steps prepared may not be in its lowest form. "], "doubts": ["The alloy is one random arrangement, with each layer half Ge and every dimer Si–Ge, whereas Ge gathers at a real face."], "reacting_bonds": {"mechanism_searched": "The reacting Si atom and its H₂ are drawn away from every atom that holds them.", "site_and_mechanism": "with its two neighbours drawn together", "bonds_to_break": ["Si53–Ge45", "Si53–Ge46"], "pairs_that_the_search_drew_together": ["Ge45–Ge46"]}, "outcome": "No saddle was found. The atoms were dragged into the product's bonding, and fell out of it when they were let go. So as far as it was followed, the step needs only the rise to the products apart. The rest of the way to the gas wasn't calculated.", "values": [{"quantity": "rise with no saddle", "definition": "The energy of the products apart less that of the surface before the step. r²SCAN+rVV10 found no saddle on the way. The other methods didn't test for one.", "eV": {"r²SCAN+rVV10": 4.42, "HSE06-D3(BJ)": 4.54, "rev-vdW-DF2": 3.82, "RPBE": 3.22, "ωB97M-V on a cluster": 4.44}, "agreement": "The slab's 3 methods with dispersion span 0.72 eV, or 16% of r²SCAN+rVV10's value.", "zero_point_term_to_add_eV": {"r²SCAN+rVV10": -0.19}}, {"quantity": "reaction energy", "definition": "The energy of the products apart less that of the surface before the step. It's negative where the step releases energy. The surface after is the lowest of 2 relaxed forms.", "eV": {"r²SCAN+rVV10": 4.42, "HSE06-D3(BJ)": 4.54, "rev-vdW-DF2": 3.82, "RPBE": 3.22, "ωB97M-V on a cluster": 4.44}, "agreement": "The slab's 3 methods with dispersion agree on the sign, and span 0.72 eV, or 16% of r²SCAN+rVV10's value. RPBE, without dispersion, has the same sign as r²SCAN+rVV10.", "zero_point_term_to_add_eV": {"r²SCAN+rVV10": -0.19}}], "notes": ["A separate search over sites and conformers found no product of this equation alone that lies more than 0.05 eV below this path's."], "states": {"about": "All of these are r²SCAN+rVV10's, unless a key names another method. An atom's number is its place in the cell, and a bonded neighbour is any atom within about 1.3 times the sum of the covalent radii, which at a saddle can be a mere contact. Energies count from the surface before the step, with any arriving gas far away. Stiff vibrations are the harmonic ones above 1300 cm⁻¹, of the atoms around the reacting bonds alone. A slab's gap and edges are those of the whole thin slab at its k-points, surface states and underside included, so they aren't the material's own. Those points omit Γ, so they can overstate even the slab's gap, and serve only to compare states. Where a molecule has no bound empty level, its LUMO is a state of its box. The dipole is the whole cell's, and is positive where its positive end is on top. Bader's charges are left out where their basins were doubtful, and on a slab with covalent bonds between like atoms, where their signs can mislead. Hirshfeld's are on another scale, and are usually several times smaller. ", "in_order": [{"state": "the surface before the step", "is": "a minimum", "energy_eV": 0.0, "lengths_Å": {"Si53–Ge45": 2.38, "Si53–Ge46": 2.38, "Ge45–Ge46": 3.87}, "stiff_vibrations_per_cm": [2077, 2082, 2163, 2197], "bonded_neighbours_Å": {"Ge45": "Si53 2.38, Si37 2.40, Si40 2.43, Ge52 2.45", "Ge46": "Si53 2.38, Ge38 2.44, Ge54 2.45, Ge33 2.45", "Si53": "H81 1.49, H77 1.49, Ge46 2.38, Ge45 2.38"}, "hirshfeld_charges_e": {"Ge45": -0.01, "Ge46": -0.01, "Si53": 0.13}, "gap_eV": {"r²SCAN+rVV10": 1.73, "HSE06-D3(BJ)": 2.12}, "band_edges_from_the_vacuum_eV": {"r²SCAN+rVV10": {"highest_filled": -5.06, "lowest_empty": -3.34}, "HSE06-D3(BJ)": {"highest_filled": -5.27, "lowest_empty": -3.15}}, "dipole_e_Å": 0.01}, {"state": "the path's start", "is": "a minimum", "energy_eV": 0.0, "lengths_Å": {"Si53–Ge45": 2.38, "Si53–Ge46": 2.38, "Ge45–Ge46": 3.87}}, {"state": "the path's end", "is": "no minimum, but the point to which the atoms were dragged", "energy_eV": 4.1, "lengths_Å": {"Si53–Ge45": 4.0, "Si53–Ge46": 4.36, "Ge45–Ge46": 3.15}}, {"state": "the surface after the step", "is": "a minimum", "lengths_Å": {"Ge45–Ge46": 3.11}, "stiff_vibrations_per_cm": [2065, 2067], "bonded_neighbours_Å": {"Ge45": "Si37 2.42, Si40 2.46, Ge52 2.56", "Ge46": "Ge38 2.44, Ge33 2.47, Ge54 2.58"}, "hirshfeld_charges_e": {"Ge45": 0.01, "Ge46": 0.02}, "gap_eV": {"r²SCAN+rVV10": 0.72, "HSE06-D3(BJ)": 1.06}, "band_edges_from_the_vacuum_eV": {"r²SCAN+rVV10": {"highest_filled": -5.17, "lowest_empty": -4.45}, "HSE06-D3(BJ)": {"highest_filled": -5.34, "lowest_empty": -4.29}}, "dipole_e_Å": -0.04}, {"state": "the leaving gas", "is": "a molecule of SiH₂", "stiff_vibrations_per_cm": [2036, 2039], "bonded_neighbours_Å": {"Si53": "H77 1.52, H81 1.52"}, "hirshfeld_charges_e": {"Si53": 0.22}, "homo_lumo_gap_eV": {"r²SCAN+rVV10": 2.23, "HSE06-D3(BJ)": 3.01}}]}, "structures": {"about": "Positions in Å of the reacting groups and the atoms that hold them, with the vacuum along +z. The minima and saddles are r²SCAN+rVV10's. The slab is periodic in its plane, so two bonded atoms may be printed a cell apart.", "the path's start": "Ge33 13.82 5.51 12.59; Si37 8.32 5.58 12.43; Ge38 11.00 8.28 12.44; Si40 11.09 2.74 12.55; Ge45 9.66 4.20 13.86; Ge46 12.38 6.95 13.94; Ge52 7.78 3.32 15.17; Si53 11.14 5.42 15.27; Ge54 13.33 8.87 15.14; H77 12.11 4.43 15.83; H81 10.44 6.05 16.41", "the surface after the step": "Ge33 13.79 5.46 12.62; Si37 8.35 5.60 12.40; Ge38 10.99 8.25 12.40; Si40 11.14 2.78 12.58; Ge45 9.91 4.48 13.87; Ge46 12.10 6.69 13.92; Ge52 7.95 3.46 15.16; Ge54 13.19 8.70 15.11"}, "run_times": ["search for the lowest product with the learned potential PET-MAD and D3(BJ), 2 runs (82 atoms): 97 to 193 s each on 16 vCPUs (AMD EPYC).", "relaxations with the learned potential PET-MAD and D3(BJ) (82 atoms): 116 s on 8 vCPUs (AMD EPYC).", "search for the step's paths with the learned potential PET-MAD and D3(BJ) (82 atoms): 418 s on 16 vCPUs (Intel Xeon).", "starts for a second search with the learned potential PET-MAD and D3(BJ) (82 atoms): 146 s on 8 vCPUs (AMD EPYC).", "searches for saddles and their ends with a learned potential, and not DFT (82 atoms): 34 s on one shared H100.", "first guesses at the step's saddles with the learned potential PET-MAD and D3(BJ) (82 atoms): 156 s on 16 vCPUs (AMD EPYC).", "relaxations with a learned potential, and not DFT (79 atoms): 4 s on one shared H100.", "checks of the proposed structures with the learned potential PET-MAD and D3(BJ) (82 atoms): 22 s on 8 vCPUs (Intel Xeon).", "single points of a molecule or a capped cluster in HSE06-D3(BJ), ωB97M-V, r²SCAN+rVV10, in a triple-zeta basis, in PySCF (32 atoms): 378 s on 32 vCPUs (Intel Xeon).", "single points of a molecule or a capped cluster in HSE06-D3(BJ), ωB97M-V, r²SCAN+rVV10, in a triple-zeta basis, in PySCF (29 atoms): 462 s on 16 vCPUs (AMD EPYC).", "single points of a molecule or a capped cluster in HSE06-D3(BJ), ωB97M-V, r²SCAN+rVV10, in a triple-zeta basis, in PySCF (3 atoms): 11 s on 8 vCPUs (Intel Xeon)."]}